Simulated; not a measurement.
{"formula": "C8H12B2N4O5", "space_group": "P2_12_12", "property": "Bader charges", "method": {"name": "r²SCAN+rVV10, with Bader's analysis of the density", "program": "our DFT code", "known_error": "In our tests on over 100 crystals, our DFT code's and VASP's mean charges of an element differed by 0.01 e in the median, and by about 0.3 e at most, in perchlorates, where our DFT code's match a calculation with all the electrons."}, "notes": ["Sites are numbered by element in the order of the structure's list, and are given only where an element's atoms differ by 0.05 e or more.", "A Bader charge is not an oxidation state: in a salt it's usually smaller, and in an alloy it also counts how the atoms share the space.", "Our own script averages the atoms' charges, and gives any maximum of the density on a bond between two like atoms of a non-metal or metalloid to those atoms.", "The remaining notes are on the crystal's structure and ground state.", "In a crystal of molecules, the gap in r²SCAN+rVV10 was typically 35 to 45% narrower than by G₀W₀ in our tests."], "caution": "The crystal's structure or ground state is in some doubt; see the notes after the results.", "structure": {"cell": {"a": 7.607, "b": 20.388, "c": 3.528}, "sites": [["C", "4c", 0.0342, 0.3655, 0.2247], ["C", "4c", 0.1099, 0.3041, 0.1735], ["C", "4c", 0.1455, 0.412, 0.389], ["C", "4c", 0.1284, 0.8393, 0.5892], ["H", "4c", -0.0078, 0.8295, 0.5187], ["H", "4c", 0.0356, 0.2637, 0.0518], ["H", "4c", 0.0571, 0.967, 0.3131], ["H", "4c", 0.1004, 0.4615, 0.445], ["H", "4c", 0.1749, 0.0404, -0.0545], ["H", "4c", 0.2137, 0.7032, 0.8471], ["B", "4c", 0.1583, 0.6163, 1.094], ["O", "2a", 0, 0, 0.1491], ["O", "4c", 0.2123, 0.5546, 0.168], ["O", "4c", 0.2376, 0.1596, 0.0969], ["N", "4c", 0.1872, 0.8996, 0.521], ["N", "4c", 0.2234, 0.7903, 0.734]], "relaxed_in": "r²SCAN+rVV10", "starting_structure": "a measured one from the Crystallography Open Database"}, "values": {"mean_charges_e": {"C": 0.41, "H": 0.37, "B": 2.32, "O": -1.42, "N": -1.32}, "charges_of_unlike_sites_e": {"C1": -0.57, "C2": 0.5, "C3": 0.54, "C4": 1.16, "H1": 0.13, "H2": 0.08, "H3": 0.63, "H4": 0.13, "H5": 0.65, "H6": 0.62, "O1": -1.26, "O2": -1.46, "O3": -1.45}, "mean_basin_volumes_Å3": {"C": 9.4, "H": 3.6, "B": 1.9, "O": 18.3, "N": 15.0}}, "ground_state": {"method": "r²SCAN+rVV10", "program": "our DFT code", "energy_above_hull_meV_per_atom": 228, "magnetic_order": "none"}, "notes_on_the_results": {"notes": ["The remaining notes are on the crystal's structure and ground state.", "The crystal's relaxation moved far from the starting structure.", "Its volume ends 7% smaller than in the measured structure from which it began. The calculation leaves out thermal and zero-point expansion."]}, "run_times": {"this_property": ["Our DFT code, r²SCAN+rVV10 single point with Bader charges (62 atoms, 72 k-points): 53 s on 16 vCPUs (Intel Xeon)."]}}